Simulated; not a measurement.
{"formula": "Mn3Fe(PO4)6", "space_group": "R3", "property": "relaxed structure and formation energy", "method": {"name": "r²SCAN+U (U = 1.7 eV on Mn and 2.5 eV on Fe)", "program": "dft", "known_error": "On oxides and halides with a U in our tests, it missed measured formation enthalpies by 0.03 eV per atom and volumes by 1% on average. Its competing phases and elements may have used any of our builds. Put on one zero, their energies agreed within 0.13 meV per atom in nine of ten, but about one magnetic run in fifty ended in another state."}, "notes": ["The hull is built from a list of measured and predicted phases of these elements, in the same method. Most of those were relaxed by a learned potential and then loosely by DFT, which in a few left the potential's cell as it was.", "The energies of the metals with a U, and of O₂, F₂ and Cl₂, each have a shift that is fitted to measured formation enthalpies.", "The states at the Fermi level are averaged over about 0.1 eV.", "A label such as Mn1 counts that element's sites, in the structure's order.", "The formation energy is relative to Mn's fitted energy, Fe's fitted energy, black P (measured enthalpies usually start from red P or else from white P, which lies higher) and O₂'s fitted energy.", "r²SCAN+U can choose the wrong magnetic order, or give one to a crystal that really has none."], "caution": "Some of these results are doubtful; see the notes after them.", "structure": {"cell": {"a": 8.092, "c": 21.516}, "sites": [["Mn", "3a", 0, 0, 0], ["Mn", "3a", 0, 0, 0.2114], ["Mn", "3a", 0, 0, 0.4919], ["Fe", "3a", 0, 0, 0.7055], ["P", "9b", 0.0016, 0.7171, 0.6018], ["P", "9b", 0.0029, 0.2842, 0.1015], ["O", "9b", -0.0306, 0.8018, 0.2644], ["O", "9b", 0.0941, 0.226, 0.7555], ["O", "9b", 0.0081, 0.8114, 0.54], ["O", "9b", 0.0881, 0.2166, 0.0501], ["O", "9b", 0.2012, 0.7562, 0.3203], ["O", "9b", 0.1419, 0.4734, 0.8307], ["O", "9b", 0.2031, 0.7588, 0.6165], ["O", "9b", 0.1364, 0.4995, 0.106]], "relaxed_in": "r²SCAN+U (U = 1.7 eV on Mn and 2.5 eV on Fe)", "before_relaxation": {"source": "a calculated one from the Materials Project", "space_group": "R3", "cell": {"a": 8.539, "c": 21.814}, "sites": [["Mn", "3a", 0, 0, 0], ["Mn", "3a", 0, 0, 0.2104], ["Mn", "3a", 0, 0, 0.5009], ["Fe", "3a", 0, 0, 0.7125], ["P", "9b", 0.0007, 0.7142, 0.6048], ["P", "9b", 0.0037, 0.2847, 0.1059], ["O", "9b", 0.0232, 0.834, 0.2653], ["O", "9b", 0.0288, 0.1986, 0.767], ["O", "9b", 0.0348, 0.8287, 0.546], ["O", "9b", 0.0367, 0.2037, 0.0472], ["O", "9b", 0.1608, 0.7007, 0.3286], ["O", "9b", 0.1642, 0.4667, 0.8306], ["O", "9b", 0.1713, 0.6945, 0.6099], ["O", "9b", 0.1743, 0.4743, 0.111]]}}, "values": {"formation_energy_eV_per_atom": -2.021, "energy_above_hull_meV_per_atom": 103, "band_gap_eV": 0.0, "states_at_fermi_level_per_eV_per_atom": 0.37, "unenhanced_sommerfeld_coefficient_mJ_per_K2_per_mol_of_atoms": 0.88, "density_g_per_cm3": 3.23, "volume_Å3_per_atom": 11.96, "magnetic_order": "ferromagnetic", "kind_of_order_is_decided_in_this_method": false, "net_moment_μB_per_formula_unit": 11.0, "dimensions_of_bonding": 3, "is_polar": true, "nearest_neighbours_Å": {"P–O": 1.52, "Mn–O": 1.86, "Fe–O": 1.92}, "neighbours": {"Mn1, Mn2 and Mn3": "6 O at 1.86 to 1.90 Å [MnO₆ octahedron, angles 85 to 96°]", "Fe": "6 O at 1.92 Å [FeO₆ octahedron]", "P1 and P2": "4 O at 1.52 to 1.55 Å", "O1, O3, O4, O6, O7 and O8": "1 P at 1.52 to 1.54 Å and 1 Mn at 1.86 to 1.90 Å (P–O–Mn 136 to 152°)", "O2 and O5": "1 P at 1.53 to 1.55 Å and 1 Fe at 1.92 Å (P–O–Fe 134 to 139°)"}, "lowest_mixture_of_other_formulas": [{"formula": "MnP2O7", "space_group": "P-1", "share_of_atoms": 0.588, "formation_energy_eV_per_atom": -2.249, "structure_is_from": "the Materials Project"}, {"formula": "MnPO4", "space_group": "P2_1/c", "share_of_atoms": 0.176, "formation_energy_eV_per_atom": -2.34, "structure_is_by_analogy": true}, {"formula": "FePO4", "space_group": "P-1", "share_of_atoms": 0.176, "formation_energy_eV_per_atom": -2.197, "structure_is_from": "the Materials Project"}, {"formula": "O2", "share_of_atoms": 0.059}], "energy_above_that_mixture_meV_per_atom": 103}, "notes_on_the_results": {"notes": ["DFT reaches this structure both by itself and after a learned potential has taken the relaxation's first steps. No distortion of lower symmetry was looked for, except any that an order of spins or orbitals brings, so the crystal may be unstable against one.", "The crystal's relaxation moved far from the starting structure.", "Through its 6 O, each Mn shares corners with 6 P. Through its 6 O, Fe shares corners with 6 P. Through its 4 O, each P shares corners with 3 Mn and 1 Fe.", "The FePO₄ in the mixture lies 17 meV per atom below a measured form, which is in space group P3_121 (COD 1518115).", "No other structure of this formula was found to lie lower.", "The magnetic order is undecided, since the lowest states are too close to rank with confidence.", "The Mn ions lie on a symmetry axis and, by a rough count from the net moment, may have their d level partly filled. Uniform strains that split it led to no clearly lower state, but no run started from a Jahn–Teller distortion that alternates from ion to ion. So r²SCAN+U could have missed a gap that needs such a distortion, or an order of the orbitals or charges.", "Occupations of the d shells' natural orbitals, out of 1 for each spin, with U = 2.5 eV on Fe and 1.7 eV on Mn: Mn1, majority 0.99 × 3, 0.48 × 2 and minority 0.30 × 2, 0.13, 0.11 × 2; Mn2, majority 0.99, 0.98 × 2, 0.46 × 2 and minority 0.30 × 2, 0.14 × 2, 0.13; Mn3, majority 0.99 × 3, 0.45 × 2 and minority 0.30 × 2, 0.14 × 2, 0.13; Fe, majority 0.99 × 3, 0.87 × 2 and minority 0.29 × 2, 0.14, 0.12 × 2.", "The electrons with a U may settle in several states, and this is the lowest that a search found in this cell.", "Its Fermi level lies less than 0.1 eV below a gap of about 0.4 eV, with 1 hole between them for every 34 atoms.", "The crystal comes out as a metal with its U, which suits insulators: a U favours moments, and an order of charges or orbitals that would open a gap can be missed."]}, "run_times": {"relaxation_and_ground_state": ["The learned potential PET-OMat, first guess at the structure, which DFT may not use (34 atoms): 14 s on 4 vCPUs (Intel Xeon).", "r²SCAN+U single point, 59 runs: from 10 s (34 atoms, 3×3×3 k-mesh, spin-polarised) to 2.4 min (68 atoms, 32 k-points, spin-polarised, light settings) on 16 vCPUs, summing to 50 min.", "r²SCAN+U single point, 6 runs (34 atoms, 16 k-points, spin-polarised, light settings): 22 to 62 s each on 4 vCPUs (Intel Xeon), summing to 4.7 min.", "r²SCAN+U search for the lowest filling of the orbitals, 3 runs (34 atoms, 9 k-points, spin-polarised, light settings): 37 s to 5.0 min each on 4 vCPUs (Intel Xeon), summing to 7.9 min.", "r²SCAN+U relaxation, 6 runs (34 atoms, spin-polarised): from 84 s (50 k-points, 10 steps) to 12 min (120 k-points, 8 steps) on 16 vCPUs (Intel Xeon), summing to 30 min.", "r²SCAN+U single point with band energies, 2 runs (34 atoms, 6×6×6 k-mesh, spin-polarised): 2.1 min (bands at 26 k-points) and 3.8 min (bands at 90 k-points) on 16 vCPUs (Intel Xeon).", "Together these used 24 vCPU-hours."]}}